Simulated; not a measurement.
{"formula": "LaIrPt", "space_group": "P-6m2", "property": "plasma frequency and Fermi velocity", "method": {"name": "r²SCAN", "program": "The DFT code and BoltzTraP2 26.3.1", "known_error": "In our tests on 28 metals, its plasma frequencies missed the measured ones by 13% in the median and were mostly too high, most of all in the magnets Fe and FeSn, at 1.7 and 2.6 times the measured."}, "notes": ["BoltzTraP2 interpolated the bands from 576 irreducible k-points. The sums over the Fermi surface are at 300 K, without spin–orbit coupling. The plasma frequency is Drude's, unscreened. All electrons are taken to have one mean free path λ, which isn't calculated. Correlations that make electrons heavier are left out."], "values": {"plasma_frequency_eV": 1.52, "rms_fermi_velocity_1e5_m_per_s": 2.75, "resistivity_times_mean_free_path_1e-16_ohm_m2": 74.2, "lowest_plasma_frequency_eV": 1.48, "highest_plasma_frequency_eV": 1.61, "resistivity_times_mean_free_path_along_best_axis_1e-16_ohm_m2": 66.2, "resistivity_times_mean_free_path_along_worst_axis_1e-16_ohm_m2": 97.6}, "structure": {"cell": {"a": 4.368, "c": 4.094}, "sites": [["La", "1a", 0, 0, 0], ["Ir", "1d", "1/3", "2/3", 0.5], ["Pt", "1f", "2/3", "1/3", 0.5]], "relaxed_in": "r²SCAN", "starting_structure": "a calculated one from the Alexandria database"}, "ground_state": {"method": "r²SCAN", "program": "dft", "energy_above_hull_meV_per_atom": 79, "magnetic_order": "none"}, "notes_on_the_results": {"notes": ["The plasma frequency is 1.48 eV in the ab plane and 1.61 along c, with a root mean square of 1.52. On their own k-mesh, these sums have 0.27 states per eV and atom at the Fermi level.", "The resistivity times λ is 66.2 × 10⁻¹⁶ Ω m² in the ab plane and 97.6 along c, with a harmonic mean of 74.2.", "The remaining notes are on the crystal's structure and ground state.", "Another structure of this formula, one from Alexandria in space group Imma, lies 62 meV per atom below the crystal."]}, "run_times": {"this_property": ["r²SCAN single point with band energies, 5 runs (3 atoms, 810 k-points): from 5 s (bands at 96 k-points) to 10 s (bands at 576 k-points) on 4 vCPUs (AMD EPYC), summing to 40 s.", "BoltzTraP2, band interpolation and Boltzmann transport, 3 runs (3 atoms, 3 bands): from 5 s (96 irreducible k-points) to 6 s (576 irreducible k-points) on 4 vCPUs (AMD EPYC), summing to 16 s.", "Together these used 3.7 vCPU-minutes."]}}